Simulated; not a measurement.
{"material": "InP₃ on H-terminated diamond(001)", "family": "contacts to diamond", "design": {"semiconductor": "diamond", "face": "(001)", "contact": "InP3", "termination": "H"}, "name": "InP₃ on H-terminated diamond(001)", "semiconductor": "diamond", "semiconductor_face": "(001)", "contact": "InP3", "contact_structure": "relaxed from COD 1536650", "contact_space_group": "R-3m", "spin": "none, so any magnetic order is left out", "terminating_element": "H", "segregated_element": null, "method": "Periodic cells of alternating semiconductor and contact, each with two interfaces and its own orientation of the contact, which takes the strain. The learned potential PET-MAD chose each cell's endings and arrangement. Our DFT code then relaxed all but the semiconductor's middle in r²SCAN (PAW, 480 eV). The shape in which the cell was searched couldn't hold the diamond's dimers in straight rows, so after its relaxation it was doubled, its dimers were aligned, and the potential and then r²SCAN relaxed it again, on the same k-points. A barrier joins r²SCAN's Fermi level to the bulk's HSE06 band edges through the electrostatic potential in that middle, with spin–orbit coupling in the valence edge. It and the interface energy are means of the cell's two interfaces. The interface energy is against the bulk semiconductor and the strained contact, whose strain energy is the learned potential's, at the chemical potentials given, which are in the middle of any range that is left free, and against the pure element for any added atoms. That with no reservoir has each cell at the potentials that favour it least, of those that the two crystals allow. A relaxation has settled once its forces are under 0.12 eV/Å and the next step promises under 0.03 eV, or once they are under 0.35 eV/Å and two steps have gained under 0.03 eV.", "check_against_measurements": {"summary": "This method failed its comparison with measurements on such contacts. Against published hole barriers of 38 contacts on bare or terminated diamond, it was 0.62 eV off (root mean square), and 0.31 eV too high on average. The difference between two contacts or terminations was 0.66 eV off, which ties with the 0.67 eV of predicting none. Compounds and interface energies are unchecked. That comparison came before terminated faces were made to keep their order, and a rerun of most of those cases was no better. The calculated gap is 5.30 eV, against a measured 5.47 (as quoted by Baumann and Nemanich, Journal of Applied Physics 83, 2072, 1998). So these values are this method's, and aren't known to be a real contact's.", "properties": {}}, "notes": ["with one cell, the barrier is that of the arrangement found, and another search could give a different one", "every interface is clean and at 0 K; the search lets the outer 3 to 4 Å of each crystal mix, which for a reactive metal can take up most or all of the contact, as that may be only 11 Å thick", "the search is short and can miss the lowest arrangement, and the barriers have no image lowering or band bending", "the k-mesh is shifted to leave out the zone's centre, so states at a band's very edge aren't sampled; a negative barrier means that the Fermi level lies in the band, and its size is rough", "VASP supplied the band edges' small steps from the k-mesh to the true extrema, and the spin–orbit shift", "each face has one terminating atom for each of its outer atoms, and the search favoured arrangements that keep that layer on it under the contact"], "caution": "Some of these results are doubtful; see the notes after them.", "electron_barrier_eV": 4.94, "hole_barrier_eV": 0.36, "hse06_band_gap_eV": 5.3, "interface_energy_J_per_m2": 1.35, "interface_energy_with_no_reservoir_J_per_m2": 1.35, "values_are": "means over the cells", "cells_without_a_result": 0, "barrier_standard_error_eV": 0.14, "barrier_standard_error_is": "from the 0.14 eV by which such a contact's cells usually scatter", "chemical_potentials_against_the_elements_eV": {"C": 0.0, "In": -0.29, "P": -0.1}, "cells": [{"contact_face": "(02-21)", "contact_strains_percent": [0.9, -4.9], "area_angstrom2": 101.4, "formula": "C336H32In16P48", "electron_barrier_eV": 4.94, "hole_barrier_eV": 0.36, "interface_energy_J_per_m2": 1.35, "k_mesh": [4, 2, 1], "largest_force_eV_per_angstrom": 0.225, "relaxation_settled": true, "thickest_mixed_layer_angstrom": 0.0, "contact_atoms": 64, "contact_atoms_over_3.6_angstrom_from_the_semiconductors": 64, "structure_from_the_learned_potential": {"lattice_angstrom": [[-5.035, 5.035, 0.0], [-5.035, -15.106, 0.0], [-1.15, 3.36, 37.127]], "species": ["P", "P", "In", "P", "P", "P", "P", "In", "P", "H", "H", "H", "H", "H", "H", "H", "H", "C", "C", "C", "C", "C", "C", "C", "C", "C", "C", "C", "C", "C", "C", "C", "C", "C", "C", "C", "C", "C", "C", "C", "C", "C", "C", "C", "C", "C", "C", "C", "C", "C", "C", "C", "C", "C", "C", "C", "C", "C", "C", "C", "C", "C", "C", "C", "C", "C", "C", "C", "C", "C", "C", "C", "C", "C", "C", "C", "C", "C", "C", "C", "C", "C", "C", "C", "C", "C", "C", "C", "C", "C", "C", "C", "C", "C", "C", "C", "C", "C", "C", "C", "C", "C", "C", "C", "C", "C", "C", "C", "C", "C", "C", "C", "C", "C", "C", "C", "C", "C", "C", "C", "C", "C", "C", "C", "C", "C", "C", "C", "C", "C", "C", "C", "C", "C", "C", "C", "C", "C", "C", "C", "C", "C", "C", "C", "C", "C", "C", "C", "C", "C", "C", "C", "C", "C", "C", "C", "C", "C", "C", "C", "C", "C", "C", "C", "C", "C", "C", "C", "C", "C", "C", "C", "C", "C", "C", "C", "C", "C", "C", "C", "C", "C", "C", "C", "C", "H", "H", "H", "H", "H", "H", "H", "H", "P", "P", "In", "P", "P", "P", "In", "P", "In", "P", "P", "P", "P", "In", "P", "P", "P", "In", "P", "P", "P", "P", "In", "P", "P", "In", "P", "P", "P", "P", "In", "P", "H", "H", "H", "H", "H", "H", "H", "H", "C", "C", "C", "C", "C", "C", "C", "C", "C", "C", "C", "C", "C", "C", "C", "C", "C", "C", "C", "C", "C", "C", "C", "C", "C", "C", "C", "C", "C", "C", "C", "C", "C", "C", "C", "C", "C", "C", "C", "C", "C", "C", "C", "C", "C", "C", "C", "C", "C", "C", "C", "C", "C", "C", "C", "C", "C", "C", "C", "C", "C", "C", "C", "C", "C", "C", "C", "C", "C", "C", "C", "C", "C", "C", "C", "C", "C", "C", "C", "C", "C", "C", "C", "C", "C", "C", "C", "C", "C", "C", "C", "C", "C", "C", "C", "C", "C", "C", "C", "C", "C", "C", "C", "C", "C", "C", "C", "C", "C", "C", "C", "C", "C", "C", "C", "C", "C", "C", "C", "C", "C", "C", "C", "C", "C", "C", "C", "C", "C", "C", "C", "C", "C", "C", "C", "C", "C", "C", "C", "C", "C", "C", "C", "C", "C", "C", "C", "C", "C", "C", "C", "C", "C", "C", "C", "C", "C", "C", "C", "C", "C", "C", "C", "C", "C", "C", "C", "C", "H", "H", "H", "H", "H", "H", "H", "H", "P", "P", "In", "P", "P", "P", "In", "P", "In", "P", "P", "P", "P", "In", "P", "P", "P", "In", "P", "P", "P", "P", "In"], "cartesian_positions_angstrom": [[-2.471, -4.538, -17.666], [-6.075, -3.278, -14.673], [-3.877, -6.098, -14.188], [-4.763, 0.366, -14.028], [-2.273, -2.161, -14.116], [-2.933, -0.352, -12.965], [-6.419, -0.346, -12.82], [-4.888, 2.843, -12.745], [-2.966, -3.887, -12.923], [-6.312, 1.258, -9.832], [-3.755, -6.295, -9.825], [-6.304, -1.252, -9.831], [-3.745, -3.77, -9.822], [-6.309, -3.777, -9.829], [-1.273, -1.258, -9.837], [-3.748, -1.255, -9.823], [-3.747, 1.26, -9.821], [-6.738, 1.261, -8.827], [-6.736, -1.258, -8.828], [-1.702, -1.257, -8.834], [-6.734, -3.772, -8.824], [-3.323, -3.773, -8.816], [-3.321, -6.292, -8.822], [-3.32, -1.255, -8.818], [-3.317, 1.26, -8.819], [-6.388, 0.002, -8.016], [-6.386, -2.514, -8.012], [-1.35, -0.003, -8.016], [-1.35, -2.513, -8.02], [-3.68, 0.004, -8.012], [-3.682, 2.519, -8.017], [-3.679, -5.034, -8.011], [-3.681, -2.513, -8.01], [-2.512, -2.516, -7.025], [-5.035, 0.004, -7.204], [-5.033, 5.036, -7.202], [-2.518, 2.519, -7.025], [-5.035, 2.521, -7.204], [-2.514, -5.031, -7.021], [-5.034, -2.515, -7.198], [-2.513, 0.007, -7.024], [-5.033, 1.263, -6.277], [-2.517, -6.293, -6.172], [-5.035, -3.776, -6.274], [-2.517, -1.255, -6.174], [-2.518, 1.263, -6.177], [-2.517, -3.773, -6.177], [-5.035, 3.778, -6.276], [-5.032, -1.254, -6.276], [-6.278, -1.256, -5.337], [-6.279, 1.263, -5.338], [-3.79, 1.264, -5.336], [-3.789, -3.776, -5.336], [-6.281, -3.777, -5.336], [-3.79, -6.297, -5.335], [-1.244, -1.255, -5.338], [-3.788, -1.257, -5.334], [-6.28, 0.003, -4.448], [-6.28, -2.516, -4.447], [-3.791, -2.517, -4.446], [-1.244, 0.002, -4.446], [-3.791, 2.521, -4.446], [-1.245, -2.514, -4.447], [-3.791, 0.004, -4.448], [-3.791, -5.037, -4.447], [-2.518, -5.036, -3.561], [-2.518, -2.518, -3.561], [-2.518, 0.0, -3.561], [-5.036, -2.518, -3.561], [-5.036, 0.0, -3.561], [-5.036, 2.518, -3.561], [-2.518, -7.553, -3.561], [-5.036, -5.036, -3.561], [-2.518, -3.777, -2.67], [-2.518, -1.259, -2.67], [-2.518, 1.259, -2.67], [-5.036, -1.259, -2.67], [-5.036, 1.259, -2.67], [-5.036, 3.777, -2.67], [-2.518, -6.294, -2.67], [-5.036, -3.777, -2.67], [-6.294, -1.259, -1.78], [-6.294, 1.259, -1.78], [-1.259, -1.259, -1.78], [-3.777, -3.777, -1.78], [-3.777, -1.259, -1.78], [-3.777, 1.259, -1.78], [-6.294, -3.777, -1.78], [-1.259, 1.259, -1.78], [-6.294, 0.0, -0.89], [-1.259, -2.518, -0.89], [-1.259, 0.0, -0.89], [-3.777, -2.518, -0.89], [-3.777, 0.0, -0.89], [-3.777, 2.518, -0.89], [-6.294, -2.518, -0.89], [-3.777, -5.036, -0.89], [-5.036, -2.518, 0.0], [-5.036, 0.0, 0.0], [-5.036, 2.518, 0.0], [-2.518, -5.036, 0.0], [-2.518, -2.518, 0.0], [-2.518, 0.0, 0.0], [-5.036, -5.036, 0.0], [-2.518, -7.553, 0.0], [-5.036, -1.259, 0.89], [-5.036, 1.259, 0.89], [-5.036, 3.777, 0.89], [-2.518, -3.777, 0.89], [-2.518, -1.259, 0.89], [-2.518, 1.259, 0.89], [-5.036, -3.777, 0.89], [-2.518, -6.294, 0.89], [-3.777, -3.777, 1.78], [-3.777, -1.259, 1.78], [-3.777, 1.259, 1.78], [-6.294, -1.259, 1.78], [-6.294, 1.259, 1.78], [-1.259, -1.259, 1.78], [-1.259, 1.259, 1.78], [-6.294, -3.777, 1.78], [-3.777, -2.518, 2.67], [-3.777, 0.0, 2.67], [-3.777, 2.518, 2.67], [-6.294, 0.0, 2.67], [-1.259, -2.518, 2.67], [-1.259, 0.0, 2.67], [-3.777, -5.036, 2.67], [-6.294, -2.518, 2.67], [-2.518, -5.036, 3.561], [-2.518, -2.518, 3.561], [-2.518, 0.0, 3.561], [-5.036, -2.518, 3.561], [-5.036, 0.0, 3.561], [-5.036, 2.518, 3.561], [-2.518, -7.553, 3.561], [-5.036, -5.036, 3.561], [-5.028, -3.791, 4.447], [-2.515, -1.245, 4.447], [-2.51, -6.281, 4.447], [-2.513, -3.791, 4.448], [-2.516, 1.244, 4.448], [-5.034, 3.79, 4.448], [-5.031, 1.244, 4.448], [-5.029, -1.244, 4.446], [-1.257, 1.245, 5.337], [-3.772, -1.242, 5.336], [-3.775, 3.794, 5.338], [-3.773, 1.242, 5.338], [-6.287, -1.249, 5.336], [-3.771, -3.792, 5.338], [-1.254, -3.794, 5.338], [-1.257, -1.249, 5.338], [-3.772, -5.036, 6.278], [-3.779, -0.002, 6.279], [-6.292, -2.52, 6.177], [-1.257, -2.522, 6.178], [-3.775, -2.517, 6.171], [-1.26, -0.001, 6.275], [-3.775, 2.518, 6.171], [-6.293, -0.005, 6.278], [-5.036, 0.002, 7.205], [-2.518, -0.001, 7.2], [-7.547, -2.517, 7.025], [-5.035, -2.518, 7.022], [-2.515, -5.033, 7.204], [-5.032, -5.034, 7.201], [-2.515, -2.517, 7.022], [-5.037, 2.508, 7.023], [-5.038, 3.677, 8.01], [-2.522, -1.353, 8.015], [-5.037, -3.681, 8.014], [-5.04, 1.35, 8.023], [-2.519, -6.387, 8.015], [-2.514, 1.352, 8.015], [-2.516, -3.68, 8.017], [-5.044, -1.354, 8.014], [-3.776, 3.316, 8.811], [-6.299, -1.703, 8.829], [-1.261, -1.709, 8.82], [-6.296, 1.706, 8.834], [-1.256, 1.703, 8.827], [-3.775, 1.696, 8.83], [-3.777, -3.326, 8.822], [-3.782, -1.706, 8.822], [-1.263, -1.284, 9.824], [-3.773, 3.746, 9.815], [-6.299, -1.265, 9.83], [-1.257, 1.279, 9.832], [-6.292, 1.275, 9.837], [-3.781, 1.263, 9.832], [-3.775, -3.764, 9.823], [-3.784, -1.272, 9.824], [-4.329, -0.102, 12.563], [-2.499, -1.131, 13.081], [-5.511, -2.778, 12.626], [-7.576, 0.189, 13.241], [-5.682, -0.302, 14.254], [-3.136, -2.928, 14.265], [-1.524, 0.85, 14.461], [-4.44, 3.269, 14.775], [-6.208, 1.637, 16.154], [-2.753, 2.502, 15.959], [-4.91, 4.829, 16.256], [-5.639, 3.756, 18.059], [-3.896, 1.369, 17.438], [-4.947, -2.167, 16.17], [-2.365, -4.894, 18.201], [-3.168, -0.704, 17.38], [-3.852, 2.862, 19.081], [-1.425, 0.815, 19.753], [-5.708, -0.448, 19.614], [-2.691, -3.214, 19.662], [-3.849, -4.275, 21.208], [-6.692, -1.626, 21.179], [-5.342, 1.83, 21.144], [-4.983, -12.102, -17.666], [-8.593, -10.844, -14.676], [-6.374, -13.666, -14.183], [-7.3, -7.193, -14.042], [-4.805, -9.709, -14.106], [-5.469, -7.897, -12.967], [-8.966, -7.895, -12.833], [-7.416, -4.72, -12.767], [-5.506, -11.42, -12.906], [-8.8, -6.302, -9.835], [-6.308, -13.856, -9.833], [-8.797, -8.808, -9.838], [-6.314, -11.33, -9.822], [-8.799, -11.334, -9.83], [-3.744, -8.806, -9.817], [-6.325, -8.809, -9.818], [-6.311, -6.294, -9.818], [-8.367, -6.296, -8.832], [-8.373, -8.814, -8.833], [-3.315, -8.809, -8.814], [-8.362, -11.33, -8.829], [-6.742, -11.333, -8.818], [-6.734, -13.851, -8.828], [-6.753, -8.811, -8.815], [-6.747, -6.291, -8.818], [-8.719, -7.555, -8.02], [-8.719, -10.072, -8.019], [-3.68, -7.55, -8.013], [-3.678, -10.072, -8.015], [-6.39, -7.551, -8.012], [-6.385, -5.031, -8.014], [-6.386, -12.594, -8.012], [-6.388, -10.07, -8.014], [-5.033, -10.07, -7.205], [-7.558, -7.553, -7.025], [-7.552, -2.519, -7.022], [-5.034, -5.034, -7.2], [-7.549, -5.033, -7.023], [-5.032, -12.588, -7.2], [-7.555, -10.067, -7.025], [-5.034, -7.553, -7.203], [-7.552, -6.294, -6.172], [-5.036, -13.848, -6.276], [-7.552, -11.327, -6.173], [-5.034, -8.812, -6.277], [-5.033, -6.295, -6.276], [-5.034, -11.326, -6.277], [-7.553, -3.776, -6.177], [-7.555, -8.81, -6.179], [-8.826, -8.81, -5.337], [-8.826, -6.292, -5.336], [-6.278, -6.293, -5.338], [-6.279, -11.329, -5.337], [-8.825, -11.328, -5.337], [-6.282, -13.846, -5.338], [-3.79, -8.812, -5.338], [-6.281, -8.811, -5.341], [-8.826, -7.551, -4.447], [-8.826, -10.069, -4.447], [-6.28, -10.069, -4.448], [-3.791, -7.555, -4.445], [-6.28, -5.036, -4.446], [-3.79, -10.069, -4.447], [-6.28, -7.553, -4.448], [-6.28, -12.588, -4.447], [-5.035, -12.589, -3.561], [-5.035, -10.071, -3.561], [-5.035, -7.553, -3.561], [-7.553, -10.071, -3.561], [-7.553, -7.553, -3.561], [-7.553, -5.036, -3.561], [-5.035, -15.106, -3.561], [-7.553, -12.589, -3.561], [-5.035, -11.33, -2.67], [-5.035, -8.812, -2.67], [-5.035, -6.294, -2.67], [-7.553, -8.812, -2.67], [-7.553, -6.294, -2.67], [-7.553, -3.777, -2.67], [-5.035, -13.848, -2.67], [-7.553, -11.33, -2.67], [-8.812, -8.812, -1.78], [-8.812, -6.294, -1.78], [-3.777, -8.812, -1.78], [-6.294, -11.33, -1.78], [-6.294, -8.812, -1.78], [-6.294, -6.294, -1.78], [-8.812, -11.33, -1.78], [-3.777, -6.294, -1.78], [-8.812, -7.553, -0.89], [-3.777, -10.071, -0.89], [-3.777, -7.553, -0.89], [-6.294, -10.071, -0.89], [-6.294, -7.553, -0.89], [-6.294, -5.036, -0.89], [-8.812, -10.071, -0.89], [-6.294, -12.589, -0.89], [-7.553, -10.071, 0.0], [-7.553, -7.553, 0.0], [-7.553, -5.036, 0.0], [-5.035, -12.589, 0.0], [-5.035, -10.071, 0.0], [-5.035, -7.553, 0.0], [-7.553, -12.589, 0.0], [-5.035, -15.106, 0.0], [-7.553, -8.812, 0.89], [-7.553, -6.294, 0.89], [-7.553, -3.777, 0.89], [-5.035, -11.33, 0.89], [-5.035, -8.812, 0.89], [-5.035, -6.294, 0.89], [-7.553, -11.33, 0.89], [-5.035, -13.848, 0.89], [-6.294, -11.33, 1.78], [-6.294, -8.812, 1.78], [-6.294, -6.294, 1.78], [-8.812, -8.812, 1.78], [-8.812, -6.294, 1.78], [-3.777, -8.812, 1.78], [-3.777, -6.294, 1.78], [-8.812, -11.33, 1.78], [-6.294, -10.071, 2.67], [-6.294, -7.553, 2.67], [-6.294, -5.036, 2.67], [-8.812, -7.553, 2.67], [-3.777, -10.071, 2.67], [-3.777, -7.553, 2.67], [-6.294, -12.589, 2.67], [-8.812, -10.071, 2.67], [-5.035, -12.589, 3.561], [-5.035, -10.071, 3.561], [-5.035, -7.553, 3.561], [-7.553, -10.071, 3.561], [-7.553, -7.553, 3.561], [-7.553, -5.036, 3.561], [-5.035, -15.106, 3.561], [-7.553, -12.589, 3.561], [-7.552, -11.315, 4.448], [-5.035, -8.827, 4.448], [-5.033, -13.862, 4.447], [-5.033, -11.316, 4.447], [-5.03, -6.28, 4.449], [-7.55, -3.791, 4.449], [-7.551, -6.28, 4.446], [-7.553, -8.827, 4.447], [-3.77, -6.28, 5.336], [-6.295, -8.829, 5.336], [-6.288, -3.792, 5.336], [-6.292, -6.282, 5.335], [-8.811, -8.825, 5.337], [-6.293, -11.318, 5.337], [-3.774, -11.315, 5.336], [-3.775, -8.824, 5.336], [-6.295, -12.59, 6.178], [-6.294, -7.556, 6.175], [-8.812, -10.068, 6.278], [-3.777, -10.07, 6.275], [-6.294, -10.073, 6.278], [-3.774, -7.552, 6.175], [-6.292, -5.037, 6.278], [-8.812, -7.552, 6.174], [-7.55, -7.553, 7.022], [-5.039, -7.552, 7.022], [-10.074, -10.076, 7.199], [-7.553, -10.076, 7.203], [-5.039, -12.59, 7.024], [-7.55, -12.589, 7.025], [-5.034, -10.074, 7.202], [-7.554, -5.035, 7.2], [-7.554, -3.682, 8.011], [-5.031, -8.718, 8.01], [-7.546, -11.426, 8.019], [-7.553, -6.389, 8.011], [-5.036, -13.756, 8.012], [-5.033, -6.388, 8.012], [-5.031, -11.426, 8.015], [-7.547, -8.719, 8.011], [-6.297, -3.32, 8.815], [-8.809, -8.362, 8.814], [-3.775, -8.368, 8.827], [-8.808, -6.744, 8.825], [-3.777, -6.746, 8.827], [-6.294, -6.741, 8.818], [-6.288, -11.786, 8.825], [-6.288, -8.36, 8.816], [-3.776, -8.802, 9.828], [-6.299, -3.753, 9.817], [-8.807, -8.787, 9.819], [-3.778, -6.313, 9.83], [-8.807, -6.316, 9.83], [-6.296, -6.319, 9.822], [-6.287, -11.363, 9.83], [-6.289, -8.784, 9.821], [-6.842, -7.647, 12.575], [-5.016, -8.687, 13.083], [-8.03, -10.333, 12.62], [-10.088, -7.363, 13.241], [-8.196, -7.852, 14.26], [-5.656, -10.483, 14.266], [-4.044, -6.705, 14.466], [-6.962, -4.284, 14.785], [-8.726, -5.915, 16.158], [-5.273, -5.051, 15.965], [-7.431, -2.722, 16.264], [-8.157, -3.796, 18.067], [-6.416, -6.188, 17.444], [-7.462, -9.72, 16.172], [-4.87, -12.462, 18.196], [-5.681, -8.259, 17.382], [-6.369, -4.696, 19.087], [-3.952, -6.726, 19.753], [-8.218, -8.015, 19.615], [-5.204, -10.782, 19.655], [-6.366, -11.844, 21.198], [-9.199, -9.194, 21.183], [-7.865, -5.732, 21.142]]}, "structure_relaxed_in_r2scan": {"lattice_angstrom": [[-5.035, 5.035, 0.0], [-5.035, -15.106, 0.0], [-1.2, 3.261, 37.259]], "species": ["P", "P", "In", "P", "P", "P", "P", "In", "P", "H", "H", "H", "H", "H", "H", "H", "H", "C", "C", "C", "C", "C", "C", "C", "C", "C", "C", "C", "C", "C", "C", "C", "C", "C", "C", "C", "C", "C", "C", "C", "C", "C", "C", "C", "C", "C", "C", "C", "C", "C", "C", "C", "C", "C", "C", "C", "C", "C", "C", "C", "C", "C", "C", "C", "C", "C", "C", "C", "C", "C", "C", "C", "C", "C", "C", "C", "C", "C", "C", "C", "C", "C", "C", "C", "C", "C", "C", "C", "C", "C", "C", "C", "C", "C", "C", "C", "C", "C", "C", "C", "C", "C", "C", "C", "C", "C", "C", "C", "C", "C", "C", "C", "C", "C", "C", "C", "C", "C", "C", "C", "C", "C", "C", "C", "C", "C", "C", "C", "C", "C", "C", "C", "C", "C", "C", "C", "C", "C", "C", "C", "C", "C", "C", "C", "C", "C", "C", "C", "C", "C", "C", "C", "C", "C", "C", "C", "C", "C", "C", "C", "C", "C", "C", "C", "C", "C", "C", "C", "C", "C", "C", "C", "C", "C", "C", "C", "C", "C", "C", "C", "C", "C", "C", "C", "C", "H", "H", "H", "H", "H", "H", "H", "H", "P", "P", "In", "P", "P", "P", "In", "P", "In", "P", "P", "P", "P", "In", "P", "P", "P", "In", "P", "P", "P", "P", "In", "P", "P", "In", "P", "P", "P", "P", "In", "P", "H", "H", "H", "H", "H", "H", "H", "H", "C", "C", "C", "C", "C", "C", "C", "C", "C", "C", "C", "C", "C", "C", "C", "C", "C", "C", "C", "C", "C", "C", "C", "C", "C", "C", "C", "C", "C", "C", "C", "C", "C", "C", "C", "C", "C", "C", "C", "C", "C", "C", "C", "C", "C", "C", "C", "C", "C", "C", "C", "C", "C", "C", "C", "C", "C", "C", "C", "C", "C", "C", "C", "C", "C", "C", "C", "C", "C", "C", "C", "C", "C", "C", "C", "C", "C", "C", "C", "C", "C", "C", "C", "C", "C", "C", "C", "C", "C", "C", "C", "C", "C", "C", "C", "C", "C", "C", "C", "C", "C", "C", "C", "C", "C", "C", "C", "C", "C", "C", "C", "C", "C", "C", "C", "C", "C", "C", "C", "C", "C", "C", "C", "C", "C", "C", "C", "C", "C", "C", "C", "C", "C", "C", "C", "C", "C", "C", "C", "C", "C", "C", "C", "C", "C", "C", "C", "C", "C", "C", "C", "C", "C", "C", "C", "C", "C", "C", "C", "C", "C", "C", "C", "C", "C", "C", "C", "C", "H", "H", "H", "H", "H", "H", "H", "H", "P", "P", "In", "P", "P", "P", "In", "P", "In", "P", "P", "P", "P", "In", "P", "P", "P", "In", "P", "P", "P", "P", "In"], "cartesian_positions_angstrom": [[-2.374, -4.421, -17.656], [-6.054, -3.266, -14.637], [-3.937, -6.07, -14.229], [-4.726, 0.35, -14.147], [-2.269, -2.184, -14.214], [-2.926, -0.379, -13.044], [-6.356, -0.358, -12.882], [-4.946, 2.793, -12.735], [-2.941, -3.94, -12.995], [-6.314, 1.259, -9.843], [-3.752, -6.294, -9.838], [-6.311, -1.256, -9.841], [-3.748, -3.774, -9.836], [-6.313, -3.773, -9.84], [-1.28, -1.26, -9.845], [-3.749, -1.256, -9.841], [-3.755, 1.259, -9.838], [-6.74, 1.26, -8.837], [-6.739, -1.258, -8.836], [-1.705, -1.259, -8.838], [-6.741, -3.774, -8.834], [-3.325, -3.775, -8.829], [-3.325, -6.294, -8.831], [-3.325, -1.257, -8.834], [-3.328, 1.26, -8.832], [-6.385, 0.001, -8.024], [-6.384, -2.516, -8.024], [-1.35, -0.001, -8.027], [-1.35, -2.516, -8.026], [-3.685, 0.001, -8.024], [-3.686, 2.52, -8.024], [-3.684, -5.035, -8.022], [-3.684, -2.515, -8.023], [-2.516, -2.516, -7.032], [-5.035, 0.002, -7.216], [-5.035, 5.037, -7.218], [-2.517, 2.518, -7.033], [-5.036, 2.519, -7.216], [-2.516, -5.035, -7.031], [-5.035, -2.517, -7.216], [-2.517, 0.002, -7.033], [-5.035, 1.26, -6.288], [-2.517, -6.294, -6.179], [-5.037, -3.775, -6.288], [-2.517, -1.257, -6.181], [-2.518, 1.26, -6.18], [-2.518, -3.775, -6.18], [-5.035, 3.779, -6.29], [-5.035, -1.258, -6.289], [-6.279, -1.258, -5.341], [-6.28, 1.26, -5.342], [-3.79, 1.26, -5.34], [-3.791, -3.776, -5.342], [-6.281, -3.776, -5.341], [-3.79, -6.294, -5.341], [-1.245, -1.257, -5.342], [-3.79, -1.258, -5.342], [-6.28, 0.001, -4.452], [-6.28, -2.517, -4.452], [-3.79, -2.517, -4.452], [-1.245, 0.002, -4.452], [-3.791, 2.519, -4.452], [-1.245, -2.516, -4.452], [-3.791, -0.0, -4.452], [-3.791, -5.035, -4.452], [-2.518, -5.036, -3.561], [-2.518, -2.518, -3.561], [-2.518, 0.0, -3.561], [-5.036, -2.518, -3.561], [-5.036, 0.0, -3.561], [-5.036, 2.518, -3.561], [-2.518, -7.553, -3.561], [-5.036, -5.036, -3.561], [-2.518, -3.777, -2.67], [-2.518, -1.259, -2.67], [-2.518, 1.259, -2.67], [-5.036, -1.259, -2.67], [-5.036, 1.259, -2.67], [-5.036, 3.777, -2.67], [-2.518, -6.294, -2.67], [-5.036, -3.777, -2.67], [-6.294, -1.259, -1.78], [-6.294, 1.259, -1.78], [-1.259, -1.259, -1.78], [-3.777, -3.777, -1.78], [-3.777, -1.259, -1.78], [-3.777, 1.259, -1.78], [-6.294, -3.777, -1.78], [-1.259, 1.259, -1.78], [-6.294, 0.0, -0.89], [-1.259, -2.518, -0.89], [-1.259, 0.0, -0.89], [-3.777, -2.518, -0.89], [-3.777, 0.0, -0.89], [-3.777, 2.518, -0.89], [-6.294, -2.518, -0.89], [-3.777, -5.036, -0.89], [-5.036, -2.518, 0.0], [-5.036, 0.0, 0.0], [-5.036, 2.518, 0.0], [-2.518, -5.036, 0.0], [-2.518, -2.518, 0.0], [-2.518, 0.0, 0.0], [-5.036, -5.036, 0.0], [-2.518, -7.553, 0.0], [-5.036, -1.259, 0.89], [-5.036, 1.259, 0.89], [-5.036, 3.777, 0.89], [-2.518, -3.777, 0.89], [-2.518, -1.259, 0.89], [-2.518, 1.259, 0.89], [-5.036, -3.777, 0.89], [-2.518, -6.294, 0.89], [-3.777, -3.777, 1.78], [-3.777, -1.259, 1.78], [-3.777, 1.259, 1.78], [-6.294, -1.259, 1.78], [-6.294, 1.259, 1.78], [-1.259, -1.259, 1.78], [-1.259, 1.259, 1.78], [-6.294, -3.777, 1.78], [-3.777, -2.518, 2.67], [-3.777, 0.0, 2.67], [-3.777, 2.518, 2.67], [-6.294, 0.0, 2.67], [-1.259, -2.518, 2.67], [-1.259, 0.0, 2.67], [-3.777, -5.036, 2.67], [-6.294, -2.518, 2.67], [-2.518, -5.036, 3.561], [-2.518, -2.518, 3.561], [-2.518, 0.0, 3.561], [-5.036, -2.518, 3.561], [-5.036, 0.0, 3.561], [-5.036, 2.518, 3.561], [-2.518, -7.553, 3.561], [-5.036, -5.036, 3.561], [-5.035, -3.79, 4.451], [-2.518, -1.245, 4.451], [-2.516, -6.28, 4.451], [-2.517, -3.79, 4.45], [-2.518, 1.245, 4.452], [-5.036, 3.79, 4.452], [-5.034, 1.245, 4.451], [-5.034, -1.245, 4.451], [-1.258, 1.244, 5.342], [-3.776, -1.244, 5.342], [-3.776, 3.789, 5.342], [-3.776, 1.245, 5.343], [-6.292, -1.247, 5.342], [-3.776, -3.79, 5.341], [-1.258, -3.792, 5.341], [-1.26, -1.246, 5.342], [-3.775, -5.034, 6.287], [-3.777, -0.0, 6.29], [-6.293, -2.519, 6.18], [-1.257, -2.52, 6.179], [-3.774, -2.518, 6.18], [-1.261, -0.0, 6.288], [-3.775, 2.518, 6.182], [-6.293, -0.001, 6.288], [-5.036, 0.001, 7.217], [-2.518, -0.001, 7.218], [-7.552, -2.517, 7.031], [-5.033, -2.516, 7.031], [-2.516, -5.036, 7.216], [-5.035, -5.036, 7.213], [-2.515, -2.517, 7.032], [-5.035, 2.516, 7.033], [-5.038, 3.685, 8.024], [-2.519, -1.351, 8.025], [-5.034, -3.686, 8.02], [-5.032, 1.35, 8.027], [-2.515, -6.385, 8.024], [-2.518, 1.348, 8.028], [-2.516, -3.685, 8.024], [-5.036, -1.35, 8.025], [-3.778, 3.324, 8.828], [-6.294, -1.704, 8.838], [-1.26, -1.707, 8.835], [-6.292, 1.707, 8.834], [-1.259, 1.701, 8.84], [-3.775, 1.704, 8.84], [-3.776, -3.325, 8.83], [-3.778, -1.704, 8.837], [-1.262, -1.282, 9.842], [-3.78, 3.75, 9.836], [-6.293, -1.27, 9.843], [-1.26, 1.275, 9.847], [-6.291, 1.281, 9.84], [-3.777, 1.278, 9.846], [-3.773, -3.756, 9.836], [-3.779, -1.274, 9.842], [-4.261, -0.001, 12.611], [-2.454, -1.106, 13.122], [-5.507, -2.695, 12.589], [-7.616, 0.204, 13.312], [-5.669, -0.204, 14.283], [-3.1, -2.892, 14.346], [-1.49, 0.842, 14.544], [-4.414, 3.294, 14.831], [-6.246, 1.702, 16.186], [-2.765, 2.464, 15.994], [-4.854, 4.852, 16.318], [-5.559, 3.817, 18.133], [-3.988, 1.326, 17.435], [-4.939, -2.019, 16.094], [-2.365, -4.838, 18.331], [-3.151, -0.703, 17.484], [-3.856, 2.689, 19.146], [-1.462, 0.854, 19.802], [-5.743, -0.549, 19.744], [-2.728, -3.236, 19.838], [-3.866, -4.321, 21.392], [-6.796, -1.707, 21.299], [-5.351, 1.729, 21.22], [-4.89, -11.98, -17.649], [-8.575, -10.832, -14.634], [-6.438, -13.635, -14.223], [-7.26, -7.2, -14.152], [-4.8, -9.725, -14.212], [-5.458, -7.92, -13.045], [-8.896, -7.909, -12.891], [-7.47, -4.757, -12.754], [-5.473, -11.478, -12.992], [-8.791, -6.296, -9.84], [-6.315, -13.848, -9.842], [-8.79, -8.81, -9.842], [-6.318, -11.329, -9.84], [-8.793, -11.329, -9.842], [-3.754, -8.812, -9.834], [-6.321, -8.811, -9.841], [-6.315, -6.297, -9.838], [-8.362, -6.295, -8.834], [-8.366, -8.812, -8.835], [-3.326, -8.811, -8.827], [-8.364, -11.329, -8.836], [-6.744, -11.33, -8.834], [-6.743, -13.848, -8.836], [-6.745, -8.812, -8.834], [-6.742, -6.294, -8.831], [-8.721, -7.553, -8.025], [-8.72, -10.071, -8.025], [-3.684, -7.552, -8.02], [-3.685, -10.072, -8.022], [-6.385, -7.555, -8.024], [-6.385, -5.033, -8.024], [-6.386, -12.589, -8.025], [-6.386, -10.071, -8.024], [-5.037, -10.072, -7.216], [-7.554, -7.553, -7.033], [-7.55, -2.518, -7.031], [-5.036, -5.033, -7.216], [-7.552, -5.036, -7.032], [-5.035, -12.591, -7.218], [-7.554, -10.07, -7.032], [-5.036, -7.551, -7.214], [-7.553, -6.294, -6.18], [-5.035, -13.848, -6.289], [-7.552, -11.329, -6.181], [-5.036, -8.812, -6.29], [-5.036, -6.292, -6.288], [-5.036, -11.332, -6.29], [-7.553, -3.777, -6.18], [-7.553, -8.811, -6.181], [-8.826, -8.812, -5.342], [-8.826, -6.294, -5.342], [-6.281, -6.294, -5.341], [-6.28, -11.329, -5.341], [-8.825, -11.329, -5.343], [-6.281, -13.847, -5.342], [-3.791, -8.812, -5.342], [-6.28, -8.812, -5.342], [-8.826, -7.553, -4.452], [-8.826, -10.07, -4.452], [-6.28, -10.07, -4.452], [-3.79, -7.554, -4.452], [-6.28, -5.035, -4.452], [-3.79, -10.071, -4.452], [-6.28, -7.554, -4.452], [-6.28, -12.588, -4.452], [-5.035, -12.589, -3.561], [-5.035, -10.071, -3.561], [-5.035, -7.553, -3.561], [-7.553, -10.071, -3.561], [-7.553, -7.553, -3.561], [-7.553, -5.036, -3.561], [-5.035, -15.106, -3.561], [-7.553, -12.589, -3.561], [-5.035, -11.33, -2.67], [-5.035, -8.812, -2.67], [-5.035, -6.294, -2.67], [-7.553, -8.812, -2.67], [-7.553, -6.294, -2.67], [-7.553, -3.777, -2.67], [-5.035, -13.848, -2.67], [-7.553, -11.33, -2.67], [-8.812, -8.812, -1.78], [-8.812, -6.294, -1.78], [-3.777, -8.812, -1.78], [-6.294, -11.33, -1.78], [-6.294, -8.812, -1.78], [-6.294, -6.294, -1.78], [-8.812, -11.33, -1.78], [-3.777, -6.294, -1.78], [-8.812, -7.553, -0.89], [-3.777, -10.071, -0.89], [-3.777, -7.553, -0.89], [-6.294, -10.071, -0.89], [-6.294, -7.553, -0.89], [-6.294, -5.036, -0.89], [-8.812, -10.071, -0.89], [-6.294, -12.589, -0.89], [-7.553, -10.071, 0.0], [-7.553, -7.553, 0.0], [-7.553, -5.036, 0.0], [-5.035, -12.589, 0.0], [-5.035, -10.071, 0.0], [-5.035, -7.553, 0.0], [-7.553, -12.589, 0.0], [-5.035, -15.106, 0.0], [-7.553, -8.812, 0.89], [-7.553, -6.294, 0.89], [-7.553, -3.777, 0.89], [-5.035, -11.33, 0.89], [-5.035, -8.812, 0.89], [-5.035, -6.294, 0.89], [-7.553, -11.33, 0.89], [-5.035, -13.848, 0.89], [-6.294, -11.33, 1.78], [-6.294, -8.812, 1.78], [-6.294, -6.294, 1.78], [-8.812, -8.812, 1.78], [-8.812, -6.294, 1.78], [-3.777, -8.812, 1.78], [-3.777, -6.294, 1.78], [-8.812, -11.33, 1.78], [-6.294, -10.071, 2.67], [-6.294, -7.553, 2.67], [-6.294, -5.036, 2.67], [-8.812, -7.553, 2.67], [-3.777, -10.071, 2.67], [-3.777, -7.553, 2.67], [-6.294, -12.589, 2.67], [-8.812, -10.071, 2.67], [-5.035, -12.589, 3.561], [-5.035, -10.071, 3.561], [-5.035, -7.553, 3.561], [-7.553, -10.071, 3.561], [-7.553, -7.553, 3.561], [-7.553, -5.036, 3.561], [-5.035, -15.106, 3.561], [-7.553, -12.589, 3.561], [-7.553, -11.316, 4.451], [-5.036, -8.826, 4.451], [-5.034, -13.861, 4.451], [-5.035, -11.316, 4.451], [-5.034, -6.28, 4.451], [-7.553, -3.79, 4.45], [-7.551, -6.28, 4.451], [-7.554, -8.826, 4.451], [-3.775, -6.28, 5.341], [-6.296, -8.827, 5.342], [-6.294, -3.791, 5.34], [-6.292, -6.281, 5.342], [-8.812, -8.828, 5.343], [-6.294, -11.317, 5.341], [-3.776, -11.317, 5.34], [-3.777, -8.826, 5.34], [-6.293, -12.59, 6.18], [-6.293, -7.554, 6.18], [-8.814, -10.072, 6.289], [-3.778, -10.072, 6.286], [-6.295, -10.072, 6.288], [-3.774, -7.553, 6.177], [-6.294, -5.036, 6.287], [-8.812, -7.554, 6.179], [-7.553, -7.555, 7.03], [-5.033, -7.553, 7.03], [-10.073, -10.071, 7.216], [-7.554, -10.072, 7.215], [-5.035, -12.591, 7.032], [-7.551, -12.592, 7.034], [-5.036, -10.072, 7.214], [-7.554, -5.036, 7.213], [-7.554, -3.686, 8.021], [-5.036, -8.721, 8.021], [-7.554, -11.422, 8.023], [-7.552, -6.386, 8.02], [-5.036, -13.758, 8.026], [-5.034, -6.386, 8.022], [-5.036, -11.422, 8.023], [-7.554, -8.722, 8.023], [-6.294, -3.324, 8.824], [-8.812, -8.365, 8.834], [-3.777, -8.364, 8.831], [-8.811, -6.745, 8.83], [-3.775, -6.742, 8.833], [-6.293, -6.744, 8.83], [-6.295, -11.785, 8.83], [-6.295, -8.365, 8.831], [-3.778, -8.792, 9.837], [-6.296, -3.758, 9.829], [-8.812, -8.789, 9.843], [-3.775, -6.314, 9.839], [-8.811, -6.322, 9.838], [-6.295, -6.321, 9.837], [-6.294, -11.359, 9.837], [-6.295, -8.789, 9.839], [-6.781, -7.542, 12.629], [-4.976, -8.658, 13.13], [-8.03, -10.237, 12.59], [-10.131, -7.346, 13.317], [-8.188, -7.754, 14.296], [-5.622, -10.444, 14.351], [-4.01, -6.708, 14.549], [-6.937, -4.259, 14.839], [-8.766, -5.851, 16.195], [-5.286, -5.086, 16.0], [-7.375, -2.698, 16.323], [-8.081, -3.726, 18.14], [-6.507, -6.224, 17.443], [-7.454, -9.572, 16.103], [-4.875, -12.404, 18.331], [-5.667, -8.252, 17.493], [-6.377, -4.862, 19.153], [-3.994, -6.68, 19.804], [-8.255, -8.104, 19.752], [-5.251, -10.802, 19.836], [-6.387, -11.891, 21.388], [-9.304, -9.27, 21.305], [-7.88, -5.821, 21.22]]}}], "notes_on_the_results": {"notes": ["at hole barriers under 0.59 eV the Fermi level is inside r²SCAN's own valence band, whose holes may hold the barrier up"]}, "run_times": ["structure search with the learned potential PET-MAD (216 atoms): 1,954 s on 16 vCPUs (AMD EPYC).", "r²SCAN relaxation in our DFT code (216 atoms): 371 s on 16 vCPUs (AMD EPYC).", "relaxation with the learned potential PET-MAD (432 atoms): 212 s on 60 vCPUs (Intel Xeon).", "r²SCAN relaxation in our DFT code (432 atoms): 663 s on 60 vCPUs (Intel Xeon).", "r²SCAN single point in our DFT code (432 atoms): 425 s on 60 vCPUs (Intel Xeon)."]}